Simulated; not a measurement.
{"formula": "CaCu6Sb4", "space_group": "P-6", "property": "orbital make-up of the electronic states", "method": {"name": "r²SCAN, with Löwdin's projections of the states", "program": "our DFT code", "known_error": "In our tests on 61 crystals, our DFT code and VASP agreed within 0.05 eV on a centre and 1 point on a share nine times in ten, but another choice of orbitals often changes a share by 10 to 60% of itself, and typically moves a centre by 0.1 eV, or by 0.3 for an early metal's d and 0.7 for a metal's p."}, "notes": ["Our DFT code projects the states on free atoms' orbitals, made orthogonal by Löwdin's method, and our own script averages over energy, so counts and shares are approximate.", "A shell's centre is the mean energy of the middle 80% of its filled states, over all its element's atoms, and its marks are the means around their 10% and 90% points. Its count includes its share of the bonds, so a formally empty shell has one too.", "Energies are from the Fermi level, and states are counted down to −12 eV, or −17 for Sb 5s and Sb 5p. A shell may have gaps between its marks, so its centre is a mean and needn't be a level. Weight in a distant band can pull a mark far out, and the centre too.", "Densities of states are of both spins, and are converged to about 5%, except beside narrow peaks and in dips. Those at the Fermi level are averaged over about 0.1 eV, so beside a steep edge they take in its tail.", "The rest of the states lies in shells that aren't named, such as most elements' outer s, or in no orbital, as between the atoms. Most metals' empty p shells aren't projected on, so their neighbours' counts and shares take in part of that weight.", "The empty d shell of Ca is projected on for the shares, and not for the counts.", "The d shell of Ca is wide enough to take in part of the neighbours' states, so its weight at the Fermi level can be too high.", "These states are calculated without spin–orbit coupling, which would split Sb 5p."], "structure": {"cell": {"a": 7.567, "c": 4.08}, "sites": [["Ca", "1a", 0, 0, 0], ["Cu", "3j", 0.4885, 0.1165, 0], ["Cu", "3k", 0.1087, 0.411, 0.5], ["Sb", "1c", "1/3", "2/3", 0], ["Sb", "3k", 0.3697, 0.2762, 0.5]], "relaxed_in": "r²SCAN", "starting_structure": "a calculated one from the Alexandria database"}, "values": {"filled_shells": {"Cu 3d": {"electrons_per_atom": 9.8, "centre_eV": -3.44, "lower_mark_eV": -4.5, "upper_mark_eV": -2.4}, "Sb 5s": {"electrons_per_atom": 1.8, "centre_eV": -9.76, "lower_mark_eV": -11.7, "upper_mark_eV": -3.2}, "Sb 5p": {"electrons_per_atom": 3.9, "centre_eV": -3.71, "lower_mark_eV": -6.5, "upper_mark_eV": -0.8}}, "states_at_the_fermi_level_per_eV_per_atom": 0.38, "mean_states_per_eV_per_atom_in_ranges_from_the_fermi_level": {"−1.5 to 0 eV": 0.35, "−0.3 to 0 eV": 0.34, "0 to 0.3 eV": 0.39, "0 to 1.5 eV": 0.3}, "shares_at_the_fermi_level_percent": {"Sb 5p": 52, "Cu 3d": 19, "Ca 3d": 7, "Sb 5s": 6, "the rest": 16}, "states_at_the_fermi_level_per_eV_per_atom_of_its_element": {"Ca 3d": 0.29, "Cu 3d": 0.13, "Sb 5s": 0.063, "Sb 5p": 0.54}}, "ground_state": {"method": "r²SCAN", "program": "our DFT code", "energy_above_hull_meV_per_atom": 120, "magnetic_order": "none"}, "notes_on_the_results": {"notes": ["Within 1.5 eV of the Fermi level the density of states, per eV and atom and averaged over about 0.1 eV, is highest (0.56) at the lower end of that range. Within 1.5 eV of the Fermi level it is lowest (0.094) at +1.20 eV."]}, "run_times": {"this_property": ["Our DFT code, r²SCAN single point with density of states, 2 runs (11 atoms, 324 k-points, 1,600-point k-mesh for the density of states): 53 to 63 s each on 16 vCPUs (Intel Xeon).", "Of these, the runs added for the analysis of the shells (methods run: r²SCAN) used 14 vCPU-minutes.", "Of these, the runs added for the analysis of the Fermi level (methods run: r²SCAN) used 17 vCPU-minutes.", "A calculation may also rest on runs that weren't added for it."]}}